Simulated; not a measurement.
{"formula": "Cs5As2Cl2", "space_group": "Cmce", "property": "refractive index and optical absorption", "method": {"name": "r²SCAN+rVV10 by independent particles, moved to HSE06's gap, without excitons, local fields, phonons or spin–orbit coupling", "program": "dft", "known_error": "We have no test on magnets, and in our tests on 54 other crystals with direct gaps over 1.2 eV, it missed the refractive index measured below the gap by 3% on average."}, "notes": ["The onsets share the error of HSE06's gap. We have no test on such magnets, and in our tests on 44 magnetic insulators of 3d metals HSE06 missed the measured gap by 0.7 eV on average.", "The remaining notes are on the crystal's structure and ground state.", "r²SCAN+rVV10 can choose the wrong magnetic order, or give one to a crystal that really has none."], "caution": "Some of these results are doubtful; see the notes after them.", "values": {"refractive_index_at_long_wavelengths": 2.18, "electronic_permittivity": 4.77, "refractive_index_at_589_nm": 2.15, "refractive_index_at_589_nm_by_polarisation": {"along a": 2.18, "along b": 2.13, "along c": 2.14}, "birefringence_at_long_wavelengths": 0.296, "birefringence_at_589_nm": 0.055, "abbe_number": null, "onset_of_direct_absorption_at_1_per_μm_eV": 1.26, "onset_above_band_gap_eV": 0.48, "onset_of_direct_absorption_at_10_per_μm_eV": 1.3, "direct_absorption_at_589_nm_per_μm": 0.082, "efficiency_of_an_ideal_solar_cell_0.5_μm_thick_by_direct_absorption_percent": 9.7}, "structure": {"cell": {"a": 18.199, "b": 8.901, "c": 8.928}, "sites": [["Cs", "4a", 0, 0, 0], ["Cs", "16g", 0.1446, 0.1755, 0.3266], ["As", "8f", 0, 0.095, 0.595], ["Cl", "8d", 0.2027, 0, 0]], "relaxed_in": "r²SCAN+rVV10", "starting_structure": "a calculated one from the Alexandria database"}, "ground_state": {"method": "r²SCAN+rVV10", "program": "dft", "energy_above_hull_meV_per_atom": 16, "magnetic_order": "antiferromagnetic"}, "notes_on_the_results": {"notes": ["Every transition is moved up by 0.44 eV, which makes the least direct gap 0.80 eV, as in HSE06. That is also its band gap, to within 0.02 eV.", "The transition across r²SCAN+rVV10's least direct gap is forbidden or nearly so: its Kane energy 2|p|²/m is under 0.01 eV. No transition at that point up to 3.0 eV higher has a mean Kane energy of 1 eV.", "Direct absorption that is under 1 per μm, but can still matter in a thick piece, begins at the least direct gap of 0.80 eV.", "Some polarisation reaches 1 per μm at 1.25 eV, but from 1.64 to 2.30 eV none does, and only at 2.36 eV do they all. By axis, it is first reached at 2.30 eV along a, 1.26 eV along b and 1.26 eV along c. In between, the strongest absorption falls back to 0.00 per μm, at 1.80 eV.", "Up to 8 eV, the mean ε₂, smoothed by 0.1 eV, has peaks of 5.3 at 1.4 eV, 2.1 at 2.5 eV, 2.2 at 3.1 eV and 4.8 at 4.9 eV.", "Light of 589 nm lies above the direct gap, so the index there is the real part of a complex one, which we haven't tested and which can change fast with the wavelength. The mean index doesn't rise from 656 nm to 486, where it is 1.99 and 1.97, so it has no Abbe number.", "Sunlight (AM1.5G) offers 55.7 mA/cm² above the band gap of 0.78 eV, of which a film 500 nm thick on a mirror, with no reflection at its front, absorbs 22.1. With only the radiative loss of a perfect absorber with that gap, a film's efficiency would be 9.7%. That is as uncertain as the absorption near the edge.", "The shift exceeds the gap that it corrects, so the strength of the absorption near the edge is uncertain. Where that absorption is strong, the index is uncertain too, even at long wavelengths. In a magnet one shift for all transitions is crude, and those within an ion's own shell, which colour many such crystals, are missing.", "The order of its spins splits polarisations that the given structure makes alike, so the spread of the onsets is unsure, and the birefringence may owe something to that order.", "A weaker band lies below the main absorption, and the onset at 1 per μm may be either's.", "The remaining notes are on the crystal's structure and ground state.", "In r²SCAN+rVV10, a gap as narrow as this crystal's is often half the real one, or less."]}, "run_times": {"this_property": ["HSE06 single point with band energies (36 atoms, 4 k-points, bands at 10 k-points, spin-polarised): 3.8 min on 32 vCPUs (Intel Xeon).", "r²SCAN+rVV10 single point with independent-particle optics (36 atoms, 72 k-points, 36-point k-mesh for the optics, 417 bands, k·p interpolation between the k-points, spin-polarised): 15 min on 16 vCPUs (Intel Xeon).", "r²SCAN+rVV10 single point with independent-particle optics (36 atoms, 72 k-points, 1 k-point for the optics, 49 empty bands, spin-polarised): 9.0 min on 16 vCPUs (Intel Xeon).", "Together these used 8.5 vCPU-hours."]}}